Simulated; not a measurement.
{"formula": "MoFe3", "space_group": "Pm-3n", "property": "magnetic ground state among collinear orders", "method": {"name": "r²SCAN", "program": "dft", "known_error": "On metals of V to Ni other than oxides and halides in our tests, it told rightly whether a magnet has a net moment or is an antiferromagnet in 82 of 96, made strong magnets' net moments 14% too large on average, and gave moments to 13 of 22 that have no magnetic order. Its competing phases and elements may have used any of our builds. Put on one zero, their energies agreed within 0.13 meV per atom in nine of ten, but about one magnetic run in fifty ended in another state."}, "notes": ["The moments are spins alone, and a site's is that within a sphere whose radius is about 0.4 of its atom's shortest bond.", "Moments that are too large can reverse the polarisation's sign, as they do in iron.", "r²SCAN puts the magnetic metals Cr, Fe and Co too low in energy beside many of their compounds, so one that has been made can seem unstable, most of all where that element is among its competing phases.", "In our tests r²SCAN made most magnetic metals' net moments too large, a few by over half. A weak moment can be several times too large, and even a large one may not be real."], "caution": "Some of these results are doubtful; see the notes after them.", "structure": {"cell": {"a": 4.661}, "sites": [["Mo", "2a", 0, 0, 0], ["Fe", "6c", 0.25, 0, 0.5]], "relaxed_in": "r²SCAN", "starting_structure": "a calculated one from the Alexandria database"}, "values": {"magnetic_order": "ferrimagnetic", "kind_of_order_is_decided_in_this_method": true, "net_moment_μB_per_formula_unit": 5.88, "magnetisation_T": 1.35, "site_moments_μB": {"Mo": -0.92, "Fe": 2.42}, "spin_polarisation_at_fermi_level_percent": -61, "list_of_orders": [{"order": "the ground state's order (spins opposed in none of the Fe–Fe pairs at 2.33 Å, all of the Fe–Mo pairs at 2.61 Å and none of the Fe–Fe pairs at 4.36 Å)", "energy_meV_per_magnetic_atom": 0}, {"order": "spins opposed in none of the Fe–Fe pairs at 2.33 Å, 2/3 of the Fe–Mo pairs at 2.61 Å and 2/3 of the Fe–Fe pairs at 4.36 Å (0.4 μB on Mo)", "energy_meV_per_magnetic_atom": 221}, {"order": "spins opposed in 2/3 of the Fe–Fe pairs at 2.33 Å and 2/3 at 4.36 Å (no moment on Mo)", "energy_meV_per_magnetic_atom": 234}, {"order": "spins opposed in all of the Fe–Fe pairs at 2.33 Å and half at 4.36 Å (no moment on Mo)", "energy_meV_per_magnetic_atom": 450}]}, "ground_state": {"method": "r²SCAN", "program": "dft", "energy_above_hull_meV_per_atom": 157}, "notes_on_the_results": {"notes": ["By their coarse meshes of k-points, the list's energies can be several meV off.", "The polarisation is averaged over about 0.1 eV, and is negative since it favours the minority spin.", "This is the lowest state found from 22 collinear starts. The list's distances and energies, per Fe, are from rougher runs with fewer k-points, on the structure relaxed from parallel spins. Some spins of a parallel start turned over by themselves, so there is no relaxed parallel state to compare with. The list leaves out further states, from +245 up."]}}